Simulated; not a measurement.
{"formula": "Ba2Cu2FeF11", "space_group": "P3_2", "property": "band gap", "method": {"name": "HSE06, without phonons or spin–orbit coupling", "program": "dft", "known_error": "In our tests on 44 magnetic insulators of 3d metals, HSE06 missed the measured gap, mostly an edge of absorption, by 0.7 eV on average, and was usually too wide."}, "notes": ["Whether the gap is direct is judged in the zone of the magnetic cell, which is twice as large as the crystal's primitive cell and folds its bands.", "Excitations within a partly filled d shell can absorb light far below this gap.", "The remaining notes are on the crystal's structure and ground state.", "r²SCAN+U can choose the wrong magnetic order, or give one to a crystal that really has none."], "values": {"band_gap_eV": 4.84, "gap_type": "direct", "least_direct_gap_eV": 4.84, "sizes_of_the_largest_moments_within_atomic_spheres_μB": {"Fe": 4.08, "Cu": 0.82, "F": 0.11}}, "structure": {"cell": {"a": 7.424, "c": 14.049}, "sites": [["Ba", "3a", -0.0014, 0.1649, 0], ["Ba", "3a", 0.5236, 0.2089, 0.8068], ["Cu", "3a", 0.0953, 0.4548, 0.7544], ["Cu", "3a", 0.3279, 0.3115, 0.5839], ["Fe", "3a", 0.167, 0.5082, 0.2683], ["F", "3a", 0.0277, 0.3931, 0.1517], ["F", "3a", 0.0493, 0.1755, 0.5438], ["F", "3a", 0.0595, 0.6107, 0.59], ["F", "3a", 0.0823, 0.7481, 0.0475], ["F", "3a", 0.2024, 0.5359, 0.9025], ["F", "3a", 0.2446, 0.0051, 0.6605], ["F", "3a", 0.2685, 0.5939, 0.3997], ["F", "3a", 0.3029, 0.1146, 0.1264], ["F", "3a", 0.4178, 0.3718, 0.9643], ["F", "3a", 0.4286, 0.3497, 0.4518], ["F", "3a", 0.5892, 0.1927, 0.2939]], "relaxed_in": "r²SCAN+U (U = 2.5 eV on Fe)", "starting_structure": "a guess, made by putting other elements into another crystal's structure, and relaxing or resizing it with learned potentials"}, "ground_state": {"method": "r²SCAN+U", "program": "dft", "energy_above_hull_meV_per_atom": 1, "band_gap_eV": 1.78, "magnetic_order": "antiferromagnetic"}, "run_times": {"this_property": ["HSE06 single point with band energies (96 atoms, 9 k-points, bands at 1 k-point, spin-polarised): 3.8 min on 32 vCPUs (AMD EPYC)."]}}